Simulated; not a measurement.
{"formula": "LaY4Au5", "space_group": "P4/mmm", "property": "electric field gradients and quadrupole couplings", "method": {"name": "r²SCAN", "program": "dft", "known_error": "These runs use's own PAW data, which differ from the ground state's."}, "notes": ["The gradients are for atoms at rest. Vzz is the tensor's principal value of largest size. A coupling is the size of eQVzz/h, for the isotope's tabulated quadrupole moment Q (Stone, IAEA, INDC(NDS)-0833, 2021). A site's number counts its element's sites in the structure's order.", "Spin–orbit coupling is left out, which can move the gradients at and beside Au. In our tests it moved some heavy elements' by next to nothing, and Bi's in Bi₂Se₃ by over half."], "caution": "Some of these results are doubtful; see the notes after them.", "structure": {"cell": {"a": 3.614, "c": 18.171}, "sites": [["La", "1a", 0, 0, 0], ["Y", "2g", 0, 0, 0.2066], ["Y", "2g", 0, 0, 0.4023], ["Au", "1d", 0.5, 0.5, 0.5], ["Au", "2h", 0.5, 0.5, 0.1152], ["Au", "2h", 0.5, 0.5, 0.3039]], "relaxed_in": "r²SCAN", "starting_structure": "a calculated one from the Alexandria database"}, "values": {"sites": {"La": {"Vzz_1e21_V_per_m2": -8.19, "asymmetry": 0.0, "isotope": "139La", "quadrupole_coupling_size_MHz": 40.8, "highest_NQR_line_MHz": 8.75}, "Y1": {"Vzz_1e21_V_per_m2": 1.58, "asymmetry": 0.0}, "Y2": {"Vzz_1e21_V_per_m2": null}, "Au1": {"Vzz_1e21_V_per_m2": 2.64, "asymmetry": 0.0, "Vzz_axis": "along c", "isotope": "197Au", "quadrupole_coupling_size_MHz": 34.9, "highest_NQR_line_MHz": 17.4}, "Au2": {"Vzz_1e21_V_per_m2": -2.81, "asymmetry": 0.0, "Vzz_axis": "along c", "isotope": "197Au", "quadrupole_coupling_size_MHz": 37.2, "highest_NQR_line_MHz": 18.6}, "Au3": {"Vzz_1e21_V_per_m2": -2.6, "asymmetry": 0.0, "Vzz_axis": "along c (towards a neighbouring Au)", "isotope": "197Au", "quadrupole_coupling_size_MHz": 34.4, "highest_NQR_line_MHz": 17.2}}}, "ground_state": {"method": "r²SCAN", "program": "dft", "energy_above_hull_meV_per_atom": 47, "magnetic_order": "none"}, "notes_on_the_results": {"notes": ["In 10²¹ V/m², Vzz comes out as +0.31 (asymmetry 0.00) at Y2. That isn't given as a value, since it changes much with the k-points.", "At Au1, a coarser mesh of k-points changes the gradient by 11%.", "By Löwdin's projections in the DFT code, Au1's d orbitals hold 9.61 electrons, and dxy + dx²−y² − (dxz + dyz)/2 − dz² is −0.01, with z along the axis of Vzz; Au2's d orbitals hold 9.59 electrons, and dxy + dx²−y² − (dxz + dyz)/2 − dz² is +0.01, with z along the axis of Vzz; Au3's d orbitals hold 9.60 electrons, and dxy + dx²−y² − (dxz + dyz)/2 − dz² is 0.00, with z along the axis of Vzz. These counts move charge from anions to cations, so they compare only between sites with like neighbours, and to about 0.03 electron. A positive imbalance makes Vzz more positive, but uneven p orbitals, which aren't counted, often outweigh it.", "The gradient at Au1, Au2 and Au3 is less sure than the known error says. Those of linear gold(I) were 11 to 38% too small, and those of square-planar gold(III) up to 1.9 mm/s off, most of all where the measured one is near zero.", "At La and Y1, a coarser mesh of k-points may change the gradient by up to a quarter, or by 0.04 × 10²¹ V/m² where it is small."]}, "run_times": {"this_property": ["r²SCAN single point with electric field gradients (10 atoms, 1,734 k-points): 52 s on 4 vCPUs (Intel Xeon).", "r²SCAN single point with electric field gradients on a coarser k-mesh as a check (10 atoms, 784 k-points): 72 s on 4 vCPUs (Intel Xeon).", "r²SCAN single point (10 atoms, 392 k-points): 41 s on 4 vCPUs (AMD EPYC).", "Together these used 11 vCPU-minutes."]}}